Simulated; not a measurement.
{"formula": "Bi2Ge3O9", "space_group": "P6_3/m", "property": "the elastic constants, and the bulk, shear and Young's moduli, in a hybrid", "method": {"name": "small strains in a hybrid, starting from the crystal as relaxed in B3LYP", "program": "dft", "run_in": "B3LYP", "as_run": ["The DFT code strained the relaxed crystal in B3LYP. Its stresses are corrected for a coarse k-mesh by runs of r²SCAN."], "in_general": "The crystal is strained slightly along each independent direction, in the hybrid that relaxed it and its own magnetic order. Each cell's atoms are relaxed on a coarse k-mesh, and r²SCAN's change of stress on a fine one corrects for that, except in a magnetic or correlated insulator, or where a strain nearly closes r²SCAN's gap. The moduli are Hill's means at 0 K. The DFT code relaxes the crystal and each strained cell's atoms, and gives the stresses. Our own scripts combine them and fit the constants."}, "notes": ["The DFT code strained the relaxed crystal in B3LYP. Its stresses are corrected for a coarse k-mesh by runs of r²SCAN."], "values": {"bulk_modulus_in_GPa": 34, "shear_modulus_in_GPa": 29, "Young's_modulus_in_GPa": 68}, "structure": {"cell": {"a": 7.135, "c": 10.204}, "sites": [["Bi", "4f", "1/3", "2/3", 0.0126], ["Ge", "6h", 0.2867, 0.0692, 0.25], ["O", "6h", 0.0616, 0.802, 0.25], ["O", "12i", 0.0794, 0.6538, 0.6072]], "relaxed_in": "B3LYP", "starting_structure": "a measured one from the Crystallography Open Database"}, "notes_on_the_results": {"notes": ["Elastic constants in GPa (atoms relaxed under strains of about 1%, x along a and y in the plane of a and b): C₁₁ = 86.5, C₁₂ = 5.4, C₁₃ = 17.0, C₃₃ = 56.8, C₄₄ = 24.0.", "A polycrystal, by Hill's mean: bulk modulus 34.0 GPa, shear modulus 29.3 GPa, Young's modulus 68.3 GPa, Poisson's ratio 0.17.", "Held at the hybrid's lattice and not its own, and with its atoms relaxed, r²SCAN gives a bulk modulus of 25.7 GPa and a shear modulus of 27.6 GPa."]}, "run_times": {"this_calculation": ["r²SCAN relaxation in a fixed cell for the elastic constants, 5 runs (28 atoms, 48 k-points): from 12 s (4 steps) to 80 s (5 steps) on 16 vCPUs, summing to 2.9 min.", "B3LYP relaxation in a fixed cell for the elastic constants, 4 runs (28 atoms, 2×2×2 k-mesh): from 19 s (3 steps) to 26 s (4 steps) on 16 vCPUs (AMD EPYC), summing to 88 s.", "r²SCAN single point for the elastic constants, 6 runs (28 atoms): from 6 s (2×2×2 k-mesh) to 10 s (48 k-points) on 4 vCPUs (AMD EPYC), summing to 51 s.", "r²SCAN single point for the elastic constants, 2 runs (28 atoms, 48 k-points): 10 to 15 s each on 16 vCPUs.", "Together these used 80 vCPU-minutes."]}}